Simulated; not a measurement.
{"formula": "Cs2TeI6", "space_group": "Fm-3m", "property": "relaxed structure and ground state", "method": {"name": "PBE", "program": "dft", "in_general": "The crystal is relaxed with density functional theory in a plane-wave PAW code, using PBE, a GGA functional, with spin. DFT starts from a learned potential's guess (PET-MAD or PET-OMat) where that lies near the starting structure, and from the starting structure too where the guess goes far. A few collinear magnetic orders are tried wherever a moment survives, and the relaxation keeps the starting symmetry unless such an order lowers it. All this is at 0 K, for perfectly ordered crystals, without zero-point energy, spin–orbit coupling, a Hubbard U or long-range dispersion forces.", "caveats": ["Spin–orbit coupling, which is left out, may narrow this gap. In our tests on 207 iodides, pooled over methods from PBE and r²SCAN to hybrids and G₀W₀, it took 0.2 eV off the gap in the median, and up to 0.5."]}, "values": {"volume_Å3_per_atom": 49.13, "density_g_per_cm3": 4.34, "formation_energy_eV_per_atom": -0.833, "band_gap_eV": 1.42, "least_direct_gap_eV": 1.72, "magnetic_order": "none"}, "structure": {"cell": {"a": 12.093}, "sites": [["Cs", "8c", 0.25, 0.25, 0.25], ["Te", "4a", 0, 0, 0], ["I", "24e", 0.246, 0, 0]], "relaxed_in": "PBE", "starting_structure": "a calculated one from the Materials Project", "before_relaxation": {"space_group": "Fm-3m", "cell": {"a": 11.865}, "sites": [["Cs", "8c", 0.25, 0.25, 0.25], ["Te", "4a", 0, 0, 0], ["I", "24e", 0.2493, 0, 0]]}}, "measured": ["Measured at an unlisted temperature: a = 11.700 Å (Manojlovic, Bulletin of the Institute of Nuclear Sciences Boris Kidrich 6, 149, 1956; COD 1534979). The relaxed volume is 10.4% larger. Only the cell is compared, since that entry's coordinates are uncertain."], "notes_on_the_results": {"notes": ["Relaxed Cs₂TeI₆: space group Fm-3m, 9 atoms in the primitive cell, 49.13 Å³ per atom, 4.34 g/cm³", "Neighbours: Cs has 12 I at 4.28 Å [CsI₁₂ cuboctahedron]. Te has 6 I at 2.97 Å [TeI₆ octahedron]. I has 1 Te at 2.97 Å and 4 Cs at 4.28 Å.", "Formation energy: −0.833 eV per atom, from bcc Cs (space group Im-3m), trigonal Te (space group P3_121) and solid I₂ (space group Cmce).", "Magnetism: no moments survive from a start with parallel spins.", "Band gap (PBE): 1.42 eV, indirect, from Γ to L. The least direct gap is 1.72 eV, at L. Spin–orbit coupling, which is left out, may narrow this gap. In our tests on 207 iodides, pooled over methods from PBE and r²SCAN to hybrids and G₀W₀, it took 0.2 eV off the gap in the median, and up to 0.5."]}, "run_times": {"this_calculation": ["PBE single point (9 atoms, 3×3×3 k-mesh, spin-polarised): 12 s on 4 vCPUs (Intel Xeon).", "PBE relaxation, 2 runs (9 atoms): 19 s (3×3×3 k-mesh, 5 steps) and 24 s (5×5×5 k-mesh, 2 steps) on 4 vCPUs (Intel Xeon).", "PBE single point with band energies, 2 runs (9 atoms, 3×3×3 k-mesh): 9 s (bands at 13 k-points) and 26 s (bands at 22 k-points) on 4 vCPUs (Intel Xeon).", "Together these used 6.0 vCPU-minutes."]}}